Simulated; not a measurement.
{"formula": "YSeF", "space_group": "P2_1/m", "property": "point defect", "of": {"defect": "O on F's site", "site": ["F", "2e", 0.5503, 0.25, 0.0444]}, "method": {"name": "r²SCAN supercell at one k-point, searched from several starting structures in PBEsol, relaxed in VASP, given its energies by single points in our DFT code, corrected for its size, and set against HSE06's band edges", "program": "VASP 6.6.1 for the supercells' structures, with our DFT code for their energies, our DFT code for the band edges and the permittivity, and pydefect 0.10.1 for the correction", "known_error": "Twenty-four acceptors' levels were 0.26 eV from measured ones on average, and mostly too deep; formation energies were 0.5 eV off for Schottky and Frenkel pairs, nearly all in halides, and a like calculation of neutral oxygen vacancies was 0.8 eV off. All those tests but the oxygen vacancies' had VASP's energies for the supercells, and not our DFT code's. The cells weren't relaxed again in our DFT code, which would usually change the energies only slightly."}, "notes": ["The remaining notes are on the crystal's structure and ground state.", "The gap in r²SCAN is typically 20 to 30% too narrow, by our tests."], "caution": "Some of these results are doubtful; see the notes after them.", "values": {"host_band_gap_eV": 3.05, "stable_charges": [0, -1], "transition_levels": [{"charges": "0/-1", "above_valence_band_eV": 0.04, "below_conduction_band_eV": 3.01, "kind": "shallow acceptor"}], "formation_energy_with_fermi_level_at_valence_band_top_eV": {"0": 1.52, "-1": 1.56}, "formation_energy_with_fermi_level_in_mid_gap_eV": 0.04, "growth_for_these_energies": {"favours_the_defect": "most", "chemical_potentials_from_elements_at_0_K_eV": {"O": -3.08, "F": -4.15}, "in_equilibrium_with": ["the phases into which the crystal would decompose, in its place", "elemental Se", "solid YF₃ from the Materials Project", "solid Y₂Se₃ from the Materials Project", "solid Y₂OSeF₂ (structure by analogy)"]}}, "structure": {"cell": {"a": 9.982, "b": 4.086, "c": 13.033, "beta": 104.73}, "sites": [["Y", "2e", 0.0389, 0.25, 0.3799], ["Y", "2e", 0.377, 0.25, 0.8864], ["Y", "2e", 0.5443, 0.25, 0.3726], ["Y", "2e", 0.8831, 0.25, 0.8609], ["Se", "2e", 0.1602, 0.25, 0.9885], ["Se", "2e", 0.3289, 0.25, 0.4819], ["Se", "2e", 0.5868, 0.25, 0.7708], ["Se", "2e", 0.7579, 0.25, 0.2642], ["F", "2e", 0.0859, 0.25, 0.2062], ["F", "2e", 0.5503, 0.25, 0.0444], ["F", "2e", 0.9128, 0.25, 0.6935], ["F", "2e", 1.0189, 0.25, 0.5501]], "relaxed_in": "r²SCAN", "starting_structure": "a calculated one from the Materials Project"}, "ground_state": {"method": "r²SCAN", "program": "our DFT code", "energy_above_hull_meV_per_atom": 12, "magnetic_order": "none"}, "notes_on_the_results": {"notes": ["Charges from +1 to −1 were calculated, in a supercell of 72 atoms whose images lie 10.0 Å apart. There, at one mean-value k-point, away from Γ, VASP relaxed ten defect structures with PBEsol, and then, with r²SCAN, the best at each charge that the defect held. A relaxation stops, often at its first step in the second functional, once it is predicted to gain under 4 meV more in the first or 8 meV in the second, and that gain is counted. One that runs out of steps may have up to 50 meV left. The size correction (after Kumagai and Oba) uses a static permittivity of 12.8 to 13.7 by axis. Of three sites it is on the one that is lowest at a charge of −1, by 0.15 and 0.16 eV in PBEsol. Its other charges were started only there, and on another site its levels may differ. Of the four sites that F has, only three were calculated.", "Aligned by the mean electrostatic potential, HSE06's valence-band top lies 0.29 eV below r²SCAN's, and its conduction-band bottom 0.19 eV above r²SCAN's, whose gap is 2.58 eV with the supercell's settings. Unless it is said below, a deep level stays put while those edges move, so its depth changes by that edge's shift.", "The formation energies and levels are from single points in our DFT code with r²SCAN, at the same k-point, on the structures that VASP relaxed: the perfect cell's and the defect's at a charge of −1. The elements' energies are our DFT code's too, as the chemical potentials are. The structures, the spins, the orbitals that decide which states count and the band masses are VASP's. So are r²SCAN's own gap and band edges above.", "The level (0/−1) is shallow: no deeper state of its hole was found by a search that began in PBEsol, and a hydrogen-like model with a calculated band mass of 0.59 free-electron masses binds it by roughly 0.045 eV.", "At a charge of −1, it has 3 Y at 2.13 to 2.17 Å and 2 F at 2.52 Å, where F had 3 Y at 2.28 to 2.33 Å and 2 F at 2.43 Å.", "These energies put the crystal 12 meV per atom above its competing phases of other formulas, which is within the functional's error, so it is taken as level with them, which narrows the chemical potentials' range or fixes them.", "F₂ and O₂ are taken as no richer than at 1000 K and 1 bar, and all else is at 0 K. With the Fermi level less than 1.49 eV below the conduction-band bottom its energy is below zero, so it would form until it had pushed the Fermi level back.", "Only the nearest neighbours are listed, so longer bonds may be left out. HSE06 often makes so wide a gap too narrow, by a few tenths of an eV or, in the widest, by over 2 eV, so levels may lie further from one edge or both than is given, and one just inside the true gap may be missed. The edges' error also passes into the formation energies of charged states, and of those with a shallow or localised carrier."]}, "run_times": {"this_property": ["Our DFT code, r²SCAN single point (24 atoms, 18 k-points): 19 s on 4 vCPUs (AMD EPYC).", "Our DFT code, HSE06 single point with band energies (24 atoms, 18 k-points, bands at 2 k-points): 4.5 min on 16 vCPUs (AMD EPYC).", "Our DFT code, r²SCAN single point with band energies (24 atoms, 36 k-points, bands at 4 k-points): 11 s on 16 vCPUs (AMD EPYC).", "Our DFT code, r²SCAN DFPT Γ-point phonons, permittivity and Born charges with their ground state (24 atoms, 36 k-points, further k-points of its own for the field's response): 3.0 min on 16 vCPUs (AMD EPYC).", "pydefect, finite-size charge corrections, 9 runs: 2 to 3 s each on 4 vCPUs, summing to 19 s.", "Our DFT code, r²SCAN single point, 2 runs (72 atoms, 1 k-point): 61 s and 73 s (charged cell) on 4 vCPUs (Intel Xeon).", "Its runs, timed or not, include those on the perfect crystal, and any on an element, but not those behind its hull of competing phases."]}}